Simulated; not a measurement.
{"fragment": "NH2NH", "formula": "H3N2", "face": "Rh(111)", "about": "Part of a network of reactions for the thermal atomic layer deposition of Rh on itself. The slab was cut from the crystal at rev-vdW-DF2's lattice (a = 3.811 Å), and is 6.6 Å thick, with its lowest 50% of atoms held. In rev-vdW-DF2's tests of this slab with Cl, CO and an adatom, a finer k-mesh than the energies' moved an energy of adsorption by up to 0.01 eV (0.6%), a wider cell (where the site was the same) by 0.04 eV (2.1%), and more held layers by 0.06 eV (3.0%), where the percentages are of those energies' mean size. The clean slab has no moment in rev-vdW-DF2, but r²SCAN+rVV10 has a magnetic state that is 3 meV an atom lower, which isn't used.", "method": "Plane-wave PAW DFT. rev-vdW-DF2 made the structures and vibrations, from starts that learned potentials proposed, and r²SCAN+rVV10, optB88-vdW and RPBE are single points on those structures. optB88-vdW is close kin to rev-vdW-DF2, so their agreement shows little, and RPBE has no dispersion, so it binds large fragments too weakly. A star marks what is adsorbed. Each fragment is alone in its cell on a clean face, where a film that grows is crowded and rough. Energies are electronic, with no zero-point energy unless they say so. The slab is Rh64, with its lowest 32 atoms held, in a cell of 1.01 nm² by 22.5 Å, with a dipole correction. Its k-mesh is 2×2 shifted for structures and 3×3 shifted for energies, which are extrapolated from a Gaussian smearing of 0.2 eV. Each energy had a search for lower electronic states. rev-vdW-DF2's also tested for a magnet, and the other methods have spin only where it found one. Free molecules and solids were relaxed in rev-vdW-DF2 too, in cells and meshes of their own, and each method has one cutoff for them and the slab. Atoms count as bonded within 1.22 times the sum of their covalent radii plus 0.1 Å, and hollows of different stacking aren't told apart. Wavenumbers are with the slab held still, so by the reduced mass the stretch of a bond to one of its atoms is too low, by up to about half where that atom is much the lighter.", "search": "The learned potential PET-MAD relaxed 40 starts, which were made by docking it at random sites. It then tried 16 changes to the lowest. Another learned potential relaxed 96 more starts. DFT relaxed 2 of the proposed structures.", "known_errors": ["Against 9 binding energies of H, O and small molecules on Ru, Rh and Ir, derived from measurements, the mean absolute error was 0.33 eV (29% of the mean size) in rev-vdW-DF2, 0.49 (43%) in r²SCAN+rVV10, 0.33 (29%) in optB88-vdW and 0.29 (25%) in RPBE. In rev-vdW-DF2, all of them were too strong. RPBE's error is mostly that of NH₃ and two alkanes, which it binds too weakly or not at all. In rev-vdW-DF2, 7 differences between them of over 0.2 eV (0.61 on average) were 25% off, and 100% had the right sign. So rev-vdW-DF2 missed our pass mark (0.2 eV and 25%, with differences under 50% off and 85% right in sign). Trends between faces are barely tested. No measured case had a halogen, a precursor or a large ligand, or was on Mo or a compound.", "A random 75 early fragments were searched again, about three times as hard and from another seed. In rev-vdW-DF2 that found a state over 0.1 eV lower (3% of a mean formation energy) in 6 of them, by at most 0.8 eV. The larger ones among them had had about 50 to 65 starts on PET-MAD, where later ones have 112."], "formation_energy_eV": {"reaction": "2 NH3(g) → NH2NH* + 1.5 H2(g)", "rev-vdW-DF2": 0.45, "r²SCAN+rVV10": 0.42, "optB88-vdW": 0.47, "RPBE": 1.5, "range": "1.08 eV, 152% of their mean size (0.05 eV without RPBE)", "signs": "agree"}, "in_rev-vdW-DF2": {"bonded": "N to 2 Rh; N to 1 Rh", "bonds_to_the_slab_Å": {"N1–Rh(s)": [2.07, 2.07], "N3–Rh(s)": [2.12]}, "own_bonds_Å": {"N1–H2": 1.03, "N1–N3": 1.45, "N3–H4": 1.03, "N3–H5": 1.03}, "bader_charge_e": -0.14, "bader_charges_e": {"N1": -0.64, "H2": 0.38, "N3": -0.65, "H4": 0.39, "H5": 0.39}, "work_function_eV": {"clean": 5.43, "with_it": 4.33}, "d_band_centre_of_the_bonded_atoms_when_clean_eV": -1.77, "largest_move_of_a_slab_atom_Å": 0.09, "wavenumbers_cm-1": "192 227 348 383 474 614 661 882 1022 1187 1275 1544 3273 3322 3370", "poses_and_their_eV_above_it_on_the_structures_mesh": [["N to 2 Rh; N to 1 Rh", 0.0], ["N to 1 Rh (×2)", 0.47]], "structure_Å": "N1 0.00 0.00 1.64; H2 -0.54 -0.32 2.45; N3 1.20 0.70 2.03; H4 1.84 0.09 2.57; H5 0.99 1.56 2.55; Rh(s) 0.44 -1.29 0.08; Rh(s) -0.91 1.02 0.09; Rh(s) 1.87 1.07 0.05"}, "run_times": ["a search for a fragment's poses with the learned potential PET-MAD (69 atoms): 74 s on 16 vCPUs (AMD EPYC).", "relaxations with a learned potential, and not DFT (69 atoms): 10 s on one shared H100.", "rev-vdW-DF2 relaxation of a slab, 3 runs (64 to 69 atoms): 27 to 67 s each on 16 vCPUs (AMD EPYC).", "rev-vdW-DF2 single point on a slab, with a search for lower electronic states, 3 runs (64 to 69 atoms): 21 to 293 s each on 16 vCPUs (AMD EPYC).", "r²SCAN+rVV10 single point on a slab, with a search for lower electronic states, 2 runs (64 to 69 atoms): 103 to 183 s each on 16 vCPUs (AMD EPYC).", "optB88-vdW single point on a slab, with a search for lower electronic states, 2 runs (64 to 69 atoms): 43 to 161 s each on 16 vCPUs (AMD EPYC, Intel Xeon).", "RPBE single point on a slab, with a search for lower electronic states, 2 runs (64 to 69 atoms): 26 to 51 s each on 16 vCPUs (AMD EPYC).", "rev-vdW-DF2 force constants of an adsorbate by finite differences in the DFT code (69 atoms): 471 s on 16 vCPUs (AMD EPYC)."]}